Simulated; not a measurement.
{"formula": "HfTi5In4", "space_group": "P4/mmm", "property": "orbital make-up of the electronic states", "method": {"name": "r²SCAN, with Löwdin's projections of the states", "program": "our DFT code", "known_error": "In our tests on 61 crystals, our DFT code and VASP agreed within 0.05 eV on a centre and 1 point on a share nine times in ten, but another choice of orbitals often changes a share by 10 to 60% of itself, and typically moves a centre by 0.1 eV, or by 0.3 for an early metal's d and 0.7 for a metal's p."}, "notes": ["Our DFT code projects the states on free atoms' orbitals, made orthogonal by Löwdin's method, and our own script averages over energy, so counts and shares are approximate.", "A shell's centre is the mean energy of the middle 80% of its filled states, over all its element's atoms, and its marks are the means around their 10% and 90% points. Its count includes its share of the bonds, so a formally empty shell has one too.", "Energies are from the Fermi level, and states are counted down to −17 eV. A shell may have gaps between its marks, so its centre is a mean and needn't be a level. Weight in a distant band can pull a mark far out, and the centre too.", "Densities of states are of both spins, and are converged to about 5%, except beside narrow peaks and in dips. Those at the Fermi level are averaged over about 0.1 eV, so beside a steep edge they take in its tail.", "The rest of the states lies in shells that aren't named, such as most elements' outer s, or in no orbital, as between the atoms. Most metals' empty p shells aren't projected on, so their neighbours' counts and shares take in part of that weight.", "These states are calculated without spin–orbit coupling, which would split Hf 5d and In 5p.", "The remaining notes are on the crystal's structure and ground state.", "r²SCAN can give a metal moments that are too large, or that the real one lacks, and can choose the wrong order."], "caution": "The crystal's structure or ground state is in some doubt; see the notes after the results.", "values": {"filled_shells": {"Hf 5d": {"electrons_per_atom": 3.1, "centre_eV": -1.63, "lower_mark_eV": -3.0, "upper_mark_eV": -0.5}, "Ti 3d": {"electrons_per_atom": 2.9, "centre_eV": -1.45, "lower_mark_eV": -3.6, "upper_mark_eV": -0.3}, "In 5s": {"electrons_per_atom": 1.1, "centre_eV": -6.39, "lower_mark_eV": -9.0, "upper_mark_eV": -2.9}, "In 5p": {"electrons_per_atom": 2.5, "centre_eV": -3.25, "lower_mark_eV": -7.3, "upper_mark_eV": -1.1}}, "states_at_the_fermi_level_per_eV_per_atom": 0.46, "mean_states_per_eV_per_atom_in_ranges_from_the_fermi_level": {"−1.5 to 0 eV": 0.77, "−0.3 to 0 eV": 0.6, "0 to 0.3 eV": 0.7, "0 to 1.5 eV": 1.23}, "shares_at_the_fermi_level_percent": {"Ti 3d": 78, "In 5p": 9, "Hf 5d": 5, "In 5s": 1, "the rest": 8}, "states_at_the_fermi_level_per_eV_per_atom_of_its_element": {"Hf 5d": 0.23, "Ti 3d": 0.72, "In 5s": 0.011, "In 5p": 0.1}}, "structure": {"cell": {"a": 2.997, "c": 21.639}, "sites": [["Hf", "1a", 0, 0, 0], ["Ti", "1d", 0.5, 0.5, 0.5], ["Ti", "2h", 0.5, 0.5, 0.0992], ["Ti", "2h", 0.5, 0.5, 0.3018], ["In", "2g", 0, 0, 0.2018], ["In", "2g", 0, 0, 0.4016]], "relaxed_in": "r²SCAN", "starting_structure": "a calculated one from the Alexandria database"}, "ground_state": {"method": "r²SCAN", "program": "our DFT code", "energy_above_hull_meV_per_atom": 35, "magnetic_order": "antiferromagnetic", "kind_of_order_is_decided_in_this_method": false}, "notes_on_the_results": {"notes": ["Within 1.5 eV of the Fermi level the density of states, per eV and atom and averaged over about 0.1 eV, is highest (1.77) at +1.35 eV. Within 1.5 eV of the Fermi level it is lowest (0.46) at the Fermi level.", "The remaining notes are on the crystal's structure and ground state.", "The magnetic order is undecided, since the lowest states are too close to rank with confidence."]}, "run_times": {"this_property": ["Our DFT code, r²SCAN single point with density of states (20 atoms, 432 k-points, 1,452-point k-mesh for the density of states, spin-polarised): 5.0 min on 16 vCPUs (AMD EPYC)."]}}